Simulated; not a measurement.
{"formula": "Sc2MgIn", "space_group": "Fm-3m", "property": "magnetic ground state among collinear orders", "method": {"name": "r²SCAN", "program": "dft", "known_error": "On metals with no moment on V to Ni or in an f shell in our tests, it told rightly whether a magnet has a net moment or is an antiferromagnet in 4 of 7, gave moments to 7 of 18 that have no magnetic order, and made weak magnets' moments several times too large. Its competing phases and elements may have used any of our builds. Put on one zero, their energies agreed within 0.13 meV per atom in nine of ten, but about one magnetic run in fifty ended in another state."}, "notes": ["The moments are spins alone, and a site's is that within a sphere whose radius is about 0.4 of its atom's shortest bond."], "caution": "Some of these results are doubtful; see the notes after them.", "structure": {"cell": {"a": 7.102}, "sites": [["Sc", "8c", 0.25, 0.25, 0.25], ["Mg", "4a", 0, 0, 0], ["In", "4b", 0.5, 0.5, 0.5]], "relaxed_in": "r²SCAN", "starting_structure": "a calculated one from the Materials Project"}, "values": {"magnetic_order": "antiferromagnetic", "kind_of_order_is_decided_in_this_method": false, "net_moment_μB_per_formula_unit": 0.0, "site_moments_μB": {"Sc": [0.24, -0.24]}, "list_of_orders": [{"order": "the ground state's order (spins opposed in 1/3 of the Sc–Sc pairs at 3.55 Å)", "energy_meV_per_magnetic_atom": -4.9}, {"order": "parallel spins", "energy_meV_per_magnetic_atom": -4.6}, {"order": "spins opposed in half of the Sc–Sc pairs at 3.55 Å", "energy_meV_per_magnetic_atom": -2.6}, {"order": "no moments", "energy_meV_per_magnetic_atom": 0}]}, "ground_state": {"method": "r²SCAN", "program": "dft", "energy_above_hull_meV_per_atom": 5}, "notes_on_the_results": {"notes": ["By their coarse meshes of k-points, the list's energies can be several meV off.", "The crystal lies 5 meV per atom above another structure of this formula, one from OQMD in space group Cmcm.", "The magnetic order is undecided, since the lowest states are too close to rank with confidence. One of them has a net moment of 0.5 μB per formula unit, and the values are for another. Spins are opposed in 1/3 of the Sc–Sc pairs at 3.55 Å and in 2/3 at 5.02 Å. The spins form alternating (100) layers, 3.6 Å apart. DFT often gives a metal weak moments that the real one lacks, so this one's may not be real.", "This is the lowest state found from seven collinear starts. The list's distances and energies, per Sc, are from rougher runs with fewer k-points, on the structure relaxed from parallel spins. With the two compared states relaxed and with the full k-points, this state lies 6.1 meV per Sc below the state without moments.", "In its magnetic order, a distortion strains the crystal by up to 2.6%, which is averaged out in the structure that is given."]}}